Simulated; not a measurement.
{"formula": "La8RuGe2", "space_group": "C2/m", "property": "electric field gradients and quadrupole couplings", "method": {"name": "r²SCAN", "program": "dft", "known_error": "In our tests on 74 crystals, none a known magnet or with a U, 83 quadrupole couplings lay typically 10% from the measured ones, but small ones can be far off, and in four salts with nearly degenerate d orbitals Fe's Mössbauer splittings were mostly 1.6 to 3 times too large."}, "notes": ["The gradients are for atoms at rest. Vzz is the tensor's principal value of largest size. A coupling is the size of eQVzz/h, for the isotope's tabulated quadrupole moment Q (Stone, IAEA, INDC(NDS)-0833, 2021). A site's number counts its element's sites in the structure's order.", "The gradients are those of the magnetic state, whose order, uneven filling of the orbitals or slight distortion can give a site a gradient or an asymmetry that the structure's symmetry forbids. Where it makes a site's atoms differ, the largest is given. An NQR line leaves out the hyperfine field of that order, which would split it."], "caution": "Some of these results are doubtful; see the notes after them.", "values": {"sites": {"La1": {"Vzz_1e21_V_per_m2": 14.5, "asymmetry": 0.21, "Vzz_axis": "at 82° to its shortest bond (to Ge)", "isotope": "139La", "quadrupole_coupling_size_MHz": 72.2, "highest_NQR_line_MHz": 15.4}, "La2": {"Vzz_1e21_V_per_m2": 6.43, "asymmetry": 0.95, "Vzz_axis": "at 40° to its shortest bond (to Ru)", "isotope": "139La", "quadrupole_coupling_size_MHz": 32.0, "highest_NQR_line_MHz": 6.19}, "La3": {"Vzz_1e21_V_per_m2": 15.7, "asymmetry": 0.32, "Vzz_axis": "at 81° to its shortest bond (to Ge)", "isotope": "139La", "quadrupole_coupling_size_MHz": 78.0, "highest_NQR_line_MHz": 16.5}, "La4": {"Vzz_1e21_V_per_m2": -11.4, "asymmetry": 0.74, "Vzz_axis": "at 71° to its shortest bond (to Ru)", "isotope": "139La", "quadrupole_coupling_size_MHz": 57.0, "highest_NQR_line_MHz": 11.5}, "Ru": {"Vzz_1e21_V_per_m2": -6.35, "asymmetry": 0.22, "isotope": "101Ru", "quadrupole_coupling_size_MHz": 70.7, "highest_NQR_line_MHz": 21.0}, "Ge": {"Vzz_1e21_V_per_m2": 3.53, "asymmetry": 0.56, "isotope": "73Ge", "quadrupole_coupling_size_MHz": 16.7, "highest_NQR_line_MHz": 2.71}}}, "structure": {"cell": {"a": 18.679, "b": 4.497, "c": 8.302, "beta": 98}, "sites": [["La", "4i", 0.0935, 0, 0.5021], ["La", "4i", 0.155, 0, 0.0015], ["La", "4i", 0.2836, 0, 0.6485], ["La", "4i", 0.4947, 0, 0.2119], ["Ru", "2a", 0, 0, 0], ["Ge", "4i", 0.3225, 0, 0.2636]], "relaxed_in": "r²SCAN", "starting_structure": "a calculated one from the Alexandria database"}, "ground_state": {"method": "r²SCAN", "program": "dft", "energy_above_hull_meV_per_atom": 94, "magnetic_order": "antiferromagnetic", "kind_of_order_is_decided_in_this_method": false}, "notes_on_the_results": {"notes": ["At Ru and Ge, a coarser mesh of k-points may change the gradient by up to a quarter, or by 0.04 × 10²¹ V/m² where it is small.", "Where the asymmetry is near 1, Vzz's sign and axis say little.", "The remaining notes are on the crystal's structure and ground state.", "Started from a learned potential's guess instead, DFT relaxes the crystal into another form, with space group C2/m and 33.43 Å³ per atom, which is 25 meV per atom lower, and which the energy above the hull doesn't count.", "The magnetic order is undecided, since the lowest states are too close to rank with confidence. DFT often gives a metal weak moments that the real one lacks, so this one's may not be real."]}, "run_times": {"this_property": ["r²SCAN single point with electric field gradients, 2 runs (22 atoms, spin-polarised): 2.8 min (140 k-points) and 6.2 min (288 k-points) on 16 vCPUs."]}}